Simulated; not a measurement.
{"defect": "Sn in place of Ga", "passivant": "F", "place": "2.5 Å into the amorphous InGaZnO₄ from interface 1, amorphous InGaZnO₄ under amorphous Al₂O₃", "stack": "amorphous Al₂O₃ on amorphous InGaZnO₄", "series": ["F beside Sn on the Ga site of amorphous InGaZnO₄ in a stack of amorphous Al₂O₃ on amorphous InGaZnO₄, by its depth at interface 1, amorphous InGaZnO₄ under amorphous Al₂O₃"], "model": "The clean cell has 270 atoms and is 11.0 × 11.0 Å in the plane. It repeats 14 Å of amorphous InGaZnO₄ and 11 Å of amorphous Al₂O₃, with no vacuum. The periodic stack has 14 Å of amorphous InGaZnO₄ and 11 Å of amorphous Al₂O₃, with two abrupt interfaces and no hydrogen. Both glasses were melted and quenched together, with walls to keep their cations from mixing, on the learned potential NEP89, and then annealed on the learned potential PET-MAD, while a restraint kept the layers from polarising along the normal. This one was chosen from 8 that r²SCAN relaxed, by their energies, gaps, built-in fields and odd coordinations. r²SCAN aged it by keeping whichever of 630 local disturbances lowered it, and relaxed its atoms and its period at a fixed area. The disorder of so small a cell leaves a built-in field of about 0.4 V/nm in the amorphous InGaZnO₄, in r²SCAN. It is one model of many possible local structures.", "method": "Plane-wave PAW DFT in our DFT code, with waves that fade out about a cutoff of 510 eV and end at 561, the one k-point (¼, ¼, ¼) and 0.01 eV of Gaussian smearing. The meta-GGA r²SCAN and the screened hybrid HSE06 each relaxed all the atoms, at a fixed lattice. The learned potential PET-MAD, which knows no charge, relaxed 42 starts of the bare defect and 132 with the passivant, and proposed their forms. Rough neutral single points, and then the relaxed states' orbitals, suggested which charges could be stable with the Fermi level between about 0.0 and 2.9 eV on HSE06's scale below. No charge past ±4 was tried, nor past ±2 in a cell that differs from the clean one only by an O atom or an added H. r²SCAN relaxed the likeliest forms, and any that were built by rule, with the charge +1 or 0 when bare and +2 or 0 with the passivant. In each charge that the bare defect or the passivated one held, it also relaxed any new form among the lowest two that another learned potential found from those forms and 32 or more distortions. For the bare and the passivated defect that search had two rounds, whose starts and forms are counted together, repeats included. The second had more and other distortions, and handed up to twice as many forms to r²SCAN. HSE06 relaxed the lowest of them, and further starts. Each charge's lowest state was then solved again with a free spin and a search for lower electronic states. A charge counts only if it stays at the defect, and its periodic images are removed by this study's own solution of Komsa and Pasquarello's model for layered dielectrics. The single points are only of the charges that HSE06 holds. So small a cell can't show a shallow level. A layer's band edges are calculated apart, in the same functional on a k-mesh, and lined up by the potential at its inner atoms. They are the bulk material's, and lack a thin layer's confinement, though a monolayer's are those of the lone sheet. A crystal's have r²SCAN's shift from spin–orbit coupling, which nothing else has, and a glass's lie in the tails of its bands. No energy has vibrations or temperature.", "known_errors": "Against 10 measured activation energies of H₂'s reaction with dangling bonds and of the H's loss, with zero-point terms, HSE06 was 0.35 eV off on average (16% of their size). That missed our marks, but beat predicting no change between like cases. The others' mean misses were: HISS 0.36 eV (17%), r²SCAN 0.39 eV (18%). At the Si and Ge of a channel, its barriers counted from H₂ in the gas were on average 0.33 eV too low (21%), and its energies to free an H atom 0.48 eV too high (18%). Some of the measured barriers count from H₂ dissolved in the oxide, which could move that first error by 0.1 eV (6%) either way. Those are all in Si, SiGe, SiC or SiO₂, and no other material's, passivant's or step's energy was checked. r²SCAN's anharmonic X–H stretches were on average 2.6% from 12 measured ones, some of them on free surfaces. That failed our check, as it did no better between like cases than predicting no change. Against 10 measured levels of dangling bonds at Si and SiC under SiO₂, HSE06 was 0.58 eV off on average (28% of the gap). That failed our check, as it did no better between like cases than predicting no change. On Si its +1/0 levels were on average 0.31 eV too low (28%), and its 0/−1 levels 0.13 eV too high (12%). On SiC those of a C adatom over a second-layer C, which may not be the measured centre, were 2.01 eV too high (62%). Against 46 measured levels of main-group defects in bulk crystals, placed in the middle of such stacks' channels, HSE06 gave a value for 43, and was 0.13 eV off on average (7% of the gap). That missed our marks, but beat predicting no change between like cases. Against 24 measured levels of transition metals placed likewise, HSE06 was 0.18 eV off on average (13% of the gap). That passed our check. Against 9 measured levels in insulators, which are less surely assigned, HSE06 gave a value for 7, and was 0.54 eV off on average (8% of the insulator's calculated gap), mostly too low. That missed our marks, but beat predicting no change between like cases. Against 36 measured valence offsets at insulators, HSE06 was 0.73 eV off on average (36% of their size), mostly too low. That missed our marks, but beat predicting no change between like cases. HSE06's isotropic hyperfine couplings were a median of 22% from 9 measured ones. That missed our marks, but beat predicting no change between like cases. This stack's HSE06 barrier for holes from amorphous InGaZnO₄ into amorphous Al₂O₃, as a mean over its interfaces, is 1.21 eV (127%) under one laboratory's measurement, and has the opposite sign, so which side's band edge is the higher is probably wrong here. A 4×4 k-mesh moved r²SCAN's formation energies of seven defects by up to 0.03 eV (about 1%) in a stack on Si that is 12 Å wide, and a Si vacancy's by 0.18 eV (about 5%) in one of 11 Å. The search for forms had one round unless the method says two, and it can miss a lower one, above all in a glass. After one round, a harder search put some charge over 0.1 eV lower in r²SCAN in 18 of 70 random defects, by 0.55 eV on average (19% of those formation energies) and up to 1.3. After two, a third round did so in 8 of 50 others, by 0.47 eV on average (23% of those formation energies) and up to 1.0. A state with fewer than two unpaired electrons had our DFT code's light search for lower electronic states, and its standard one lowered none of 180 such states. In 139 defects, VASP's r²SCAN levels on the same structures differed by 0.02 eV on average (0.8% of the first layer's HSE06 gap). In 73 cases drawn at random, a wider search from another seed found a passivated form over 0.1 eV lower in r²SCAN for 21, by up to 3.44 eV (74% of its binding energy). In 69 cases, VASP's r²SCAN binding energy on the same structures differed by 0.03 eV on average (0.5%).", "notes": ["The lone interstitial: In HSE06's charge −1 it brings the new bonds Ga6–O258, In21–O75, In23–O237, In30–O237, In33–F271, In36–F271, Zn41–O237, Zn54–O75, Zn56–O224, Zn56–F271 and O82–Al176. Charge +1 is lower in part of the gap, with holes in a new bond between two of the stack's anions beside the F. At the valence edge only the ion is used, since such a glass can trap holes in that way by itself. In HSE06's charge −1 the stack has rebonded well beyond the defect, and an atom over 5 Å away has moved by over 1 Å. Its energy and levels include that rearrangement.", "In HSE06 the valence band of amorphous Al₂O₃ reaches into the gap of amorphous InGaZnO₄, to 0.41 eV, so a level or a Fermi level under that lies in that band.", "Bare: None of the other charges that were tried gave HSE06 a deep level in that range. This cell can't show a shallow level.", "With the passivant: In HSE06 these atoms have left their sites in the clean stack, by up to 1.7 Å: in charge 0, Zn41. The energies and levels of such a charge include that rearrangement.", "With the passivant: In charge 0 the atoms ended in different forms in HSE06 and r²SCAN, so part of their difference is one of structure.", "With the passivant: Other charges were tried only in r²SCAN, which gave none that HSE06 took up. This cell can't show a shallow level."], "conventions": "Edges, levels and orbitals count from each functional's own valence edge of amorphous InGaZnO₄, where that layer comes nearest to the bare defect, though a lone interstitial inside that layer counts from the edge at its own place. A built-in field makes that edge vary with depth, which moves any energy that changes the charge. A binding energy is what it takes to remove the passivant, and a reaction energy is negative where passivation gives energy off. An energy at an edge or at mid-gap has the Fermi level there in amorphous InGaZnO₄, and each defect in its lowest held charge. Atoms keep their numbers in the clean stack, added ones follow those, and z runs across the layers. Each near atom is at its periodic image nearest the defect, so a bond may cross the cell's edge. An IAO charge is an atom's charge in our DFT code's intrinsic atomic orbitals.", "band_edges_eV": {"HSE06": {"amorphous InGaZnO₄": {"valence": 0.0, "conduction": 2.62}, "amorphous Al₂O₃": {"valence": 0.41, "conduction": 5.85}}, "HISS": {"amorphous InGaZnO₄": {"valence": 0.0, "conduction": 3.55}, "amorphous Al₂O₃": {"valence": 0.35, "conduction": 6.86}}, "TASK": {"amorphous InGaZnO₄": {"valence": 0.0, "conduction": 2.47}, "amorphous Al₂O₃": {"valence": 0.32, "conduction": 6.44}}, "r²SCAN": {"amorphous InGaZnO₄": {"valence": 0.0, "conduction": 1.51}, "amorphous Al₂O₃": {"valence": 0.38, "conduction": 4.76}}}, "binding_energy_eV": {"against a free F atom": {"at the valence edge": {"HSE06": 1.53, "HISS": 1.16, "r²SCAN": 2.6}, "at mid-gap": {"HSE06": 2.84, "HISS": 2.94, "r²SCAN": 3.35}, "at the conduction edge": {"HSE06": 4.15, "HISS": 4.71, "r²SCAN": 4.11}}}, "reaction_energy_at_mid-gap_eV": {"exchanging atoms with F₂ molecules": {"HSE06": -2.06, "HISS": -2.29, "r²SCAN": -2.49}, "from HF, giving off 1/2 H₂": {"HSE06": 0.84, "HISS": 0.75, "r²SCAN": 0.32}}, "effect on the gap of amorphous InGaZnO₄": {"bare, it has the charge +1 across the gap, as a fixed charge or an ionised donor; with the passivant, it is neutral across the gap": ["HSE06", "HISS", "r²SCAN"]}, "lowest_held_charges_as_the_Fermi_level_rises_through_that_gap": {"bare": {"HSE06": ["+1"], "HISS": ["+1"], "TASK": ["+1"], "r²SCAN": ["+1"]}, "passivated": {"HSE06": ["0"], "HISS": ["0"], "r²SCAN": ["0"]}}, "charge_transition_levels_eV": {"bare": "No deep level was found.", "passivated": "No deep level was found."}, "agreement_of_the_functionals": {"spread_of_the_binding_energy_at_mid-gap": "0.51 eV, or 18% of HSE06's binding energy", "all_give_the_reaction_with_the_elements_one_sign": true, "all_give_one_effect_on_the_gap": true}, "bare_at_mid-gap_in_HSE06": [{"charge": "+1", "net_spin_moment_mu_B": 0, "atoms": [{"atom": "Sn271", "bonds_angstrom": {"O268": 1.975, "O138": 2.026, "O266": 2.078, "O103": 2.083, "O74": 2.103, "O132": 2.141}, "iao_charge": 1.68}, {"atom": "In24", "bonds_angstrom": {"O195": 2.012, "O263": 2.044, "O91": 2.061, "O248": 2.219}, "bond_angles_degrees": [88.2, 93.9, 97.7, 108.1, 117.7, 132.9], "iao_charge": 1.17, "iao_charge_in_the_clean_stack": 1.16}, {"atom": "O132", "bonds_angstrom": {"Ga10": 1.92, "Sn271": 2.141, "In38": 2.147}, "bond_angles_degrees": [94.5, 105.2, 115.4], "iao_charge": -0.86, "iao_charge_in_the_clean_stack": -0.89}, {"atom": "In39", "bonds_angstrom": {"O218": 2.039, "O102": 2.057, "O70": 2.081, "O261": 2.241, "O117": 2.347}, "iao_charge": 1.24, "iao_charge_in_the_clean_stack": 1.25}, {"atom": "O72", "bonds_angstrom": {"Ga1": 1.834, "Ga2": 1.861, "In21": 2.428}, "bond_angles_degrees": [111.1, 116.5, 119.4], "iao_charge": -0.8, "iao_charge_in_the_clean_stack": -0.8}], "new_bonds_angstrom": {"In39–O117": 2.35, "O74–Sn271": 2.1, "O103–Sn271": 2.08, "O132–Sn271": 2.14, "O138–Sn271": 2.03, "O266–Sn271": 2.08, "O268–Sn271": 1.97}, "broken_bonds_angstrom": {"In24–O132": 2.84, "In39–O72": 3.16}, "largest_move_of_a_host_atom_angstrom": {"within 5 Å": 0.64, "beyond": 0.5}, "included_correction_for_periodic_images_eV": 0.07}], "passivated_in_HSE06": [{"charge": "0", "net_spin_moment_mu_B": 0, "atoms": [{"atom": "Sn271", "bonds_angstrom": {"O103": 2.01, "O268": 2.029, "O74": 2.077, "O138": 2.09, "O266": 2.128, "O132": 2.143}, "iao_charge": 1.73}, {"atom": "F272", "bonds_angstrom": {"Ga12": 1.927, "Zn53": 2.113}, "bond_angles_degrees": [117.1], "iao_charge": -0.59}, {"atom": "Ga12", "bonds_angstrom": {"O83": 1.881, "O268": 1.909, "O74": 1.919, "F272": 1.927, "O259": 2.065}, "iao_charge": 1.15, "iao_charge_in_the_clean_stack": 1.11}, {"atom": "O119", "bonds_angstrom": {"Al169": 1.78, "Ga7": 1.848, "In40": 2.402}, "bond_angles_degrees": [94.7, 122.0, 124.8], "iao_charge": -0.83, "iao_charge_in_the_clean_stack": -0.81}, {"atom": "Ga14", "bonds_angstrom": {"O84": 1.796, "O264": 1.814, "O260": 1.927, "O115": 1.979}, "bond_angles_degrees": [83.0, 101.5, 105.2, 112.3, 122.8, 123.9], "iao_charge": 1.1, "iao_charge_in_the_clean_stack": 1.07}, {"atom": "O138", "bonds_angstrom": {"Sn271": 2.09, "Zn44": 2.114, "Zn59": 2.158, "In38": 2.159}, "bond_angles_degrees": [85.9, 91.7, 94.7, 105.8, 118.2, 148.0], "iao_charge": -1.01, "iao_charge_in_the_clean_stack": -0.88}, {"atom": "In22", "bonds_angstrom": {"O203": 2.074, "O231": 2.118, "O131": 2.136, "O64": 2.171, "O77": 2.238}, "iao_charge": 1.25, "iao_charge_in_the_clean_stack": 1.23}, {"atom": "O65", "bonds_angstrom": {"Ga19": 1.814, "Zn46": 1.962, "In35": 2.14}, "bond_angles_degrees": [101.2, 120.8, 137.7], "iao_charge": -0.98, "iao_charge_in_the_clean_stack": -0.95}], "new_bonds_angstrom": {"Ga6–O258": 2.22, "Ga12–F272": 1.93, "Ga14–O115": 1.98, "In24–O110": 2.42, "In37–O72": 2.29, "In37–O218": 2.37, "In39–O117": 2.19, "In40–O119": 2.4, "In40–O268": 2.14, "Zn41–O78": 1.99, "Zn44–O104": 2.25, "Zn53–F272": 2.11, "Zn59–O138": 2.16, "O74–Sn271": 2.08, "O82–Al176": 2.05, "O98–Al182": 1.98, "O103–Sn271": 2.01, "O105–Al153": 1.98, "O132–Sn271": 2.14, "O138–Sn271": 2.09, "Al146–O213": 2.02, "Al157–O230": 2.18, "Al163–O254": 2.12, "Al192–O216": 1.89, "O266–Sn271": 2.13, "O268–Sn271": 2.03}, "broken_bonds_angstrom": {"Ga12–O119": 2.53, "Ga14–O138": 2.97, "In22–O65": 3.21, "In24–O248": 3.49, "In31–O117": 2.96, "In35–O91": 3.23, "In37–O100": 3.48, "In38–O104": 2.77, "In39–O72": 3.4, "In40–O78": 3.37, "In40–O103": 2.95, "Zn41–O81": 3.75, "Zn41–O132": 3.84, "O98–Al192": 2.56, "Al180–O268": 2.96}, "largest_move_of_a_host_atom_angstrom": {"within 5 Å": 1.68, "beyond": 0.91}, "included_correction_for_periodic_images_eV": -0.08, "near_atoms_angstrom": {"O74": [1.13, 0.91, 0.29], "Ga12": [-0.28, 0.54, 1.54], "O268": [0.18, -1.29, 1.27], "Sn271": [1.56, -1.06, -0.2], "F272": [-1.56, 1.06, 0.2], "O81": [-0.33, 0.92, -2.18], "O103": [0.63, -2.5, -1.24], "Zn53": [-0.95, 2.5, -1.22], "O132": [1.98, -0.4, -2.2], "In40": [-1.41, -2.66, 0.87], "O119": [-2.31, -0.84, 2.16], "O83": [-1.0, 2.02, 2.45], "Zn44": [2.94, 1.53, 0.78], "O259": [0.5, 0.33, 3.44], "O138": [3.52, -0.41, 0.16], "Ga2": [-3.58, -0.68, -1.27], "O266": [2.67, -2.81, 0.28], "O253": [-0.73, 3.93, 0.12], "O102": [-4.15, 0.62, 0.0], "Ga8": [-1.68, 3.51, 1.62], "Ga7": [-3.88, 0.06, 1.76], "Ga6": [2.11, -3.58, -1.5], "In38": [4.07, -0.7, -1.91], "Al169": [-2.04, -1.62, 3.73], "O264": [3.7, 1.35, 2.71], "O260": [2.99, -1.3, 3.85], "Zn59": [4.67, -2.19, 0.56], "Ga14": [4.4, -0.3, 2.99], "O84": [-5.37, -1.07, 1.93], "O115": [5.26, -0.46, 4.77], "O203": [-4.67, 1.38, -5.48], "O64": [4.18, 3.2, -5.29], "O231": [3.59, 0.67, -7.11], "In35": [1.89, 1.15, -8.22], "In22": [5.1, 2.15, -6.96], "O131": [4.54, 4.09, -7.65], "O77": [-4.7, 1.56, -8.75], "O65": [3.05, 2.51, -9.4], "Ga19": [3.22, 4.25, -8.92], "Zn46": [4.25, 2.43, -10.95]}}], "higher_forms_with_the_passivant": {"charge 0": {"HSE06": [{"eV_higher": 0.11, "net_spin_moment_mu_B": 0, "new_bonds_angstrom": {"Ga12–F272": 1.95, "In37–O72": 2.48, "In37–O218": 2.34, "In39–O117": 2.25, "In40–O268": 2.14, "Zn41–O78": 1.99, "Zn44–O104": 2.27, "Zn53–F272": 2.08, "O74–Sn271": 2.09, "O82–Al176": 2.2, "O98–Al182": 2.06, "O103–Sn271": 2.04, "O105–Al153": 2.02, "O132–Sn271": 2.1, "O138–Sn271": 2.05, "Al146–O213": 2.11, "Al163–O254": 2.16, "Al192–O216": 1.95, "O266–Sn271": 2.16, "O268–Sn271": 2.0}, "broken_bonds_angstrom": {"In22–O65": 3.23, "In35–O91": 3.01, "In37–O100": 3.37, "In38–O104": 3.07, "In38–O138": 2.88, "In39–O72": 3.36, "In40–O78": 3.21, "In40–O103": 2.8, "Zn41–O81": 3.67, "Zn41–O132": 3.78, "O98–Al192": 2.39, "Al180–O268": 2.95}}], "r²SCAN": [{"eV_higher": 0.15, "net_spin_moment_mu_B": 0, "new_bonds_angstrom": {"Ga6–O258": 2.22, "Ga7–O117": 2.0, "Ga7–F272": 1.96, "Zn53–F272": 2.02, "O74–Sn271": 2.1, "O84–Al182": 2.07, "O103–Sn271": 2.07, "O132–Sn271": 2.33, "O138–Sn271": 2.07, "O266–Sn271": 2.06, "O268–Sn271": 1.96}, "broken_bonds_angstrom": {"Ga7–O84": 3.6}}, {"eV_higher": 0.32, "net_spin_moment_mu_B": 0, "new_bonds_angstrom": {"Ga12–F272": 2.01, "In39–O117": 2.35, "Zn47–O268": 2.12, "Zn53–F272": 2.04, "O74–Sn271": 2.07, "O103–Sn271": 2.09, "O132–Sn271": 2.2, "O138–Sn271": 2.04, "O266–Sn271": 2.09, "O268–Sn271": 1.95}, "broken_bonds_angstrom": {"Ga12–O268": 2.89, "In24–O132": 2.67, "In39–O72": 3.18}}, {"eV_higher": 0.37, "net_spin_moment_mu_B": 0, "new_bonds_angstrom": {"Ga12–F272": 2.11, "In39–O117": 2.31, "Zn53–F272": 2.02, "O74–Sn271": 2.1, "O103–Sn271": 2.08, "O132–Sn271": 2.22, "O138–Sn271": 2.05, "O266–Sn271": 2.08, "O268–Sn271": 1.98}, "broken_bonds_angstrom": {"In24–O132": 2.56, "In39–O72": 3.17}}, {"eV_higher": 0.68, "net_spin_moment_mu_B": 0, "new_bonds_angstrom": {"Ga12–F272": 2.05, "Zn41–F272": 2.06, "O74–Sn271": 2.1, "O103–Sn271": 2.08, "O132–Sn271": 2.22, "O138–Sn271": 2.08, "O266–Sn271": 2.13, "O268–Sn271": 1.98}, "broken_bonds_angstrom": {"Zn41–O81": 2.57, "Zn41–O132": 2.6}}]}}, "charges_tried_and_not_held_with_the_passivant": {"r²SCAN": {"+2": "a hole lay in the stack's own filled states, wholly or in part"}}, "run_times": ["r²SCAN relaxation in our DFT code, 48 runs (270 to 271 atoms): 71 to 587 s each on 16 vCPUs (AMD EPYC, AMD EPYC 9755, Intel Xeon, Intel Xeon 6975P-C).", "search of the defect's forms with the learned potential PET-MAD, 6 runs (270 to 271 atoms): 281 to 718 s each on 16 vCPUs (AMD EPYC).", "r²SCAN single point with a search for lower states in our DFT code, 8 runs (270 to 271 atoms): 133 to 463 s each on 16 vCPUs (AMD EPYC, Intel Xeon, Intel Xeon Platinum 8488C).", "r²SCAN rough single points on the proposed forms in our DFT code, 14 runs (270 to 271 atoms): 53 to 341 s each on 16 vCPUs (AMD EPYC, Intel Xeon).", "relaxations with a learned potential, and not DFT, 8 runs (270 to 271 atoms): 9 to 19 s each on one shared H100.", "HSE06 relaxation in our DFT code, 4 runs (270 to 271 atoms): 19 to 38 s each on one H200.", "HSE06 single point with a search for lower states in our DFT code, 4 runs (270 to 271 atoms): 34 to 41 s each on one H200.", "HSE06 relaxation in our DFT code, 4 runs (270 to 271 atoms): 488 to 1,031 s each on 16 vCPUs (AMD EPYC, Intel Xeon).", "HSE06 single point with a search for lower states in our DFT code (270 atoms): 41 s on one H100.", "HISS single point with a search for lower states in our DFT code, 2 runs (270 atoms): 60 to 63 s each on one H100.", "TASK single point with a search for lower states in our DFT code, 2 runs (270 atoms): 129 to 205 s each on 16 vCPUs (AMD EPYC).", "HSE06 single point with a search for lower states in our DFT code (271 atoms): 669 s on 32 vCPUs (Intel Xeon).", "HISS single point with a search for lower states in our DFT code (271 atoms): 1,325 s on 32 vCPUs (Intel Xeon).", "HSE06 relaxation in our DFT code, 3 runs (271 atoms): 21 to 40 s each on one H100."]}